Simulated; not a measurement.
{"formula": "InGa7Sb8", "space_group": "F-43m", "property": "surface energy and band edges", "of": {"face": "(3 1 1)", "terminations": ["4 Sb, with InGa3 at 0.47 Å beneath it as cut", "4 Ga, with 4 Sb at 0.46 Å beneath it as cut"]}, "method": {"name": "r²SCAN+rVV10 on a slab", "program": "dft"}, "notes": ["The cut breaks 8.7 Ga–Sb (2.64 to 2.67 Å) and 0.8 In–Sb (2.76 Å) bonds per nm², for the two new faces together.", "The slab's two sides differ, so its energy and stress are their means, and any pair of numbers is in the order of the terminations.", "The slab is bare and stoichiometric. A learned potential (PET-OMat) chose its cut.", "The values leave out spin–orbit coupling.", "The remaining notes are on the crystal's structure and ground state.", "With spin–orbit coupling a gap in r²SCAN+rVV10 is usually too narrow, so it needn't be nearer the real one than the gap without."], "caution": "Some of these results are doubtful; see the notes after them.", "structure": {"cell": {"a": 12.317}, "sites": [["In", "4a", 0, 0, 0], ["Ga", "4b", 0.5, 0.5, 0.5], ["Ga", "24g", 0.0002, 0.25, 0.25], ["Sb", "16e", 0.375, 0.375, 0.375], ["Sb", "16e", 0.8707, 0.8707, 0.8707]], "relaxed_in": "r²SCAN+rVV10", "starting_structure": "an ordered model of a disordered alloy, made by putting other elements into a structure from the Materials Project or the Crystallography Open Database and relaxing it with the learned potential PET-OMat", "slab": {"atoms": 80, "thickness_A": 18.6, "surface_cell": {"a": 8.71, "b": 15.09, "gamma": 106.8}}}, "values": {"mean_surface_energy_J_per_m2": null, "ionisation_energy_eV": null, "electron_affinity_eV": null}, "ground_state": {"method": "r²SCAN+rVV10", "program": "dft", "energy_above_hull_meV_per_atom": 10, "magnetic_order": "none"}, "notes_on_the_results": {"notes": ["As cut, the slab has an electric field inside, from a polar cut or from charge that passes between its sides, and it wasn't relaxed. Another termination of this face needn't have one. Such a field tilts a slab's levels, and makes its energy depend on its thickness. So its figures are unreliable, and none is given as a value.", "The remaining notes are on the crystal's structure and ground state.", "In r²SCAN+rVV10, a gap as narrow as this crystal's is often half the real one, or less."], "on_the_method": {"known_error": "None applies, since it gives no value."}}, "run_times": {"this_property": ["The learned potential PET-OMat, first guess at the structure, which DFT may not use (16 atoms): 8 s on 4 vCPUs (AMD EPYC).", "The learned potential PET-OMat, screening and relaxations of candidate slabs, 4 runs (at most 128 atoms): from 40 s (1 face) to 3.6 min (7 faces) on 16 vCPUs, summing to 7.2 min.", "r²SCAN+rVV10 single point, 14 runs: from 18 s (32 atoms, 16 k-points, cell with vacuum) to 6.4 min (80 atoms, 28 k-points, cell with vacuum) on 16 vCPUs (AMD EPYC), summing to 27 min.", "r²SCAN+rVV10 single point, 5 runs: from 31 s (32 atoms, 4 k-points, cell with vacuum) to 57 s (16 atoms, 80 k-points) on 4 vCPUs (AMD EPYC), summing to 3.6 min.", "r²SCAN+rVV10 relaxation in a fixed cell, 4 runs (cell with vacuum): from 23 s (48 atoms, 9 k-points, 5 steps) to 2.2 min (80 atoms, 6 k-points, 6 steps) on 16 vCPUs (AMD EPYC), summing to 3.9 min.", "r²SCAN+rVV10 single point with band energies, 2 runs (cell with vacuum): 39 s (48 atoms, 16 k-points, bands at 11 k-points) and 3.8 min (80 atoms, 12 k-points, bands at 14 k-points) on 16 vCPUs (AMD EPYC).", "r²SCAN+rVV10 single point with band energies, 2 runs (16 atoms, bands at 1 k-point): 11 s (3×3×3 k-mesh) and 15 s (4×4×4 k-mesh) on 4 vCPUs (AMD EPYC).", "HSE06 single point (16 atoms, 3×3×3 k-mesh): 22 s on 16 vCPUs (AMD EPYC).", "HSE06 single point with band energies (16 atoms, 3×3×3 k-mesh, bands at 2 k-points): 44 s on 16 vCPUs (AMD EPYC).", "HSE06 single point (48 atoms, 4 k-points, cell with vacuum): 22 min on 32 vCPUs (AMD EPYC).", "HSE06 single point (32 atoms, 4 k-points, cell with vacuum): 12 min on 16 vCPUs (AMD EPYC).", "Together these used 27 vCPU-hours.", "These runs were for 5 cuts of its faces together."]}}